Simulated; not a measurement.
{"property": "hyperfine couplings of a paramagnetic defect, as ESR and ENDOR would see them", "host": "4H-SiC", "formula": "SiC", "defect": "Si on a site of C next to Si on a site of C", "symbol": "Si_C–Si_C", "charge": 1, "spin_S": "1/2", "lies_on": "the hexagonal site of C and the hexagonal site of C", "method": "Every coupling is calculated by DFT, and not measured, in the plane-wave PAW program VASP 6.6.1 (a patched build), with the tensors as in Szász, Hornos, Marsman and Gali (Phys. Rev. B 88, 075202). Each is under its method's name: the screened hybrid HSE06; DD-PBE0, an unscreened hybrid with a share of 1/ε∞ = 0.151 of exact exchange (with ε∞ from r²SCAN in our DFT code); the meta-GGA r²SCAN; or the GGA PBEsol. With less exact exchange a trapped carrier tends to spread further. The cell has 160 sites, on r²SCAN's lattice from our DFT code, with the Γ point alone, a cutoff of 400 eV and the PAW files C and Si_GW. The starting structure and the spin came from an earlier search over sites, shapes and spins, in r²SCAN and HSE06 in our DFT code. HSE06 relaxed it at that spin, aiming at forces under 0.05 eV/Å. Each method was then made self-consistent at that one structure and spin, from HSE06's orbitals. To show the one k-point's error, which is probably smaller in the hybrids, PBEsol was also run on a 2×2×2 Monkhorst–Pack mesh. The contact term includes VASP's perturbative term for the core's polarisation at C, which VASP finds with a GGA's potential in every method. It leaves out the frozen core's polarisation at Si. The calculation is scalar-relativistic, with no spin–orbit coupling, and so has no g shift and no orbital term. It has no vibrations either. Nuclear spins, moments and abundances are from EasySpin's table, after Stone (IAEA INDC(NDS)-0658 and 0650).", "lab_check": "For nuclei other than transition-metal guests' own, the method passed its check against 73 measured couplings of 45 centres: HSE06's median error in a coupling's size was 7%, with 65 within 30%. DD-PBE0's was 7%, r²SCAN's 10% and PBEsol's 19%. HSE06's median error in 16 measured quadrupole couplings' sizes was 8%, and 58 of 71 centres had the point group of their source's model. Signs weren't checked, and many of the measured values were read from abstracts or from others' tables. Another 8 measured centres have no finished calculation.", "known_error": "In tests in HSE06 on a few centres, the largest coupling of the atom with the most spin changed by up to 7% in a cell twice as large (5 centres, in SiC, AlN, Si₃N₄ and HfO₂), by up to 3% with a higher cutoff and finer grids (9 centres), and by under 1% when relaxed further (10). In the first two of those tests, weaker couplings changed by up to 11% and 6%. All of those were at the Γ point. For five more centres in smaller cells of InGaZnO₄, In₂O₃ and ZnO, three of them at a mean-value point, the higher cutoff and finer grids changed none by over 4%. In narrower gaps the spin reaches further, and the errors are larger: for Se⁺ in Si, in PBEsol, 512 sites on a mesh changed the nearest Si's coupling by about 20%, and a weaker one by over a factor of two. Each PAW file was tested on a few small radicals or free ions, against all-electron X2C in PySCF in the same functional, with the coupling's operator by our own code. Each isotope below has VASP's error in a for the worst test with s-like spin, and for the worst with pure p or d spin, whose a comes from polarisation alone, where there was such a test. Those errors are percentages of the all-electron HSE06 value, and a positive one lies on the side away from zero. With p or d spin, much of r²SCAN's and PBEsol's difference from HSE06 in a is this error in the core's treatment, so b and the atoms' spins compare the functionals more fairly. The field gradients weren't tested in that way. Quadrupole couplings of B, Zn, Ga, Ge and In may be somewhat off. Searching 61 defects again, with three times the random moves, found a lower state at 7 of their 183 stable charges (4%).", "definitions": "Couplings are for H = S·A·I, with the state's whole spin S, and include the sign of the isotope's magnetic moment. The isotropic part a is the contact term. The axial part b is half of the dipolar principal value of largest size, so an axial tensor has a + 2b along its axis and a − b across it. At g = 2, 28.0 MHz splits a line by 1 mT. Vzz is the electric field gradient's principal value of largest size, and η is |Vxx − Vyy|/|Vzz|. In the methods other than HSE06, b and Vzz are from the principal values whose axes lie nearest to HSE06's. An atom's spin is the net spin, in electrons, of all the space that is nearer to it than to any other atom, so a vacancy's is shared among its neighbours. The parts by angular momentum are those within its PAW sphere, which misses much of a diffuse orbital and can take in some of a neighbour's. Places are in Å from the defect's middle. They and the axes are in the Cartesian frame of the primitive cell below. A small v is a vacancy.", "structure_in_HSE06": {"in_words": "One Si lies on a 4-fold site of C, with 4 Si at 2.17 to 2.22 Å. One Si lies on a 4-fold site of C, with 4 Si at 2.17 to 2.22 Å. Those two atoms are 2.82 Å apart.", "atoms_as_element_x_y_z_spin": ["Si 0.71 -1.22 0.00 0.17", "Si -0.71 1.22 0.00 0.17", "Si -1.00 -2.33 0.75 0.00", "Si -2.52 0.30 0.75 0.00", "Si 1.16 0.67 0.96 0.14", "Si 0.79 -1.30 -2.18 0.00", "Si -0.73 1.34 -2.18 0.00", "Si 2.52 -2.27 0.75 0.10", "Si -0.71 3.32 0.75 0.10"]}, "spin_on_all_atoms_by_element": {"HSE06": {"C": 0.28, "Si": 0.72}, "DD-PBE0": {"C": 0.29, "Si": 0.71}, "r²SCAN": {"C": 0.3, "Si": 0.7}, "PBEsol": {"C": 0.31, "Si": 0.69}, "PBEsol on the mesh": {"C": 0.29, "Si": 0.71}}, "isotopes": {"²⁹Si": {"I": "1/2", "γ/2π_MHz/T": -8.465, "natural_abundance_percent": 4.6832, "tests_on_radicals": {"with s-like spin": {"all_electron_a_in_HSE06_MHz": -416, "VASP's_error_percent": {"HSE06": 1, "r²SCAN": -5, "PBEsol": 2}}, "with pure p spin": {"all_electron_a_in_HSE06_MHz": -145, "VASP's_error_percent": {"HSE06": 3, "r²SCAN": -15, "PBEsol": 8}}, "VASP's_error_in_b_in_HSE06_percent": -1}}, "¹³C": {"I": "1/2", "γ/2π_MHz/T": 10.708, "natural_abundance_percent": 1.07, "tests_on_radicals": {"with s-like spin": {"all_electron_a_in_HSE06_MHz": 288, "VASP's_error_percent": {"HSE06": 1, "r²SCAN": 9, "PBEsol": 5}}, "with pure p spin": {"all_electron_a_in_HSE06_MHz": 83.2, "VASP's_error_percent": {"HSE06": 5, "r²SCAN": 40, "PBEsol": 19}}, "VASP's_error_in_b_in_HSE06_percent": 3}}}, "about_the_shells": "No symmetry was imposed on the runs. The approximate point group has those of the crystal's operations that keep the nearby atoms within 0.07 Å (0.2 Å in a flexible network, if its bonds match), and the main spins and their couplings within 15%, in HSE06 or on a mesh if one was run. Spins and tensors are averaged over it, since the supercell and its k-point often have less symmetry than the defect. Where they split like nuclei by more than that, the group found is too low. A shell is the nuclei of one element that lie about as far from the defect's middle and whose principal values match within about 5% of the largest, by symmetry or by chance. Its values are their mean, and its place, neighbours and axis are those of one of them. Only the defect's own atoms, those with the most spin and the most strongly coupled are given, and none that lies nearly as close to the defect's image in the next cell. The values are for one frozen structure, whose spin can be gathered on fewer atoms than ESR finds. A real centre that hops or tunnels between like distortions shows their average, and one on another of the host's sites may differ.", "approximate_point_group": "Cs", "shells": [{"nucleus": "²⁹Si", "count": 2, "role": "the defect's own and the one with the most spin in HSE06", "place_Å": "0.71 -1.22 0.00", "neighbours": "4 Si at 2.17 to 2.22 Å", "spin_on_each_atom": {"HSE06": 0.167, "DD-PBE0": 0.164, "r²SCAN": 0.164, "PBEsol": 0.157, "PBEsol on the mesh": 0.156}, "spin_in_its_sphere_in_HSE06": {"s": 0.005, "p": 0.082, "d": 0.011}, "isotropic_a_MHz": {"HSE06": -27.3, "DD-PBE0": -26.2, "r²SCAN": -42.5, "PBEsol on the mesh": -36.7}, "axial_b_MHz": {"HSE06": -27.4, "DD-PBE0": -26.8, "r²SCAN": -26.9, "PBEsol": -25.1, "PBEsol on the mesh": -23.8}, "principal_values_in_HSE06_MHz": [-82.1, 0.92, -0.69], "axis_of_b_in_HSE06": "-0.45 0.89 0.04"}, {"nucleus": "²⁹Si", "count": 2, "place_Å": "2.52 -2.27 0.75", "from_the_nearest_atom_with_the_most_spin_Å": 2.22, "neighbours": "3 C at 1.86 to 1.87 Å and 1 Si at 2.22 Å", "spin_on_each_atom": {"HSE06": 0.098, "DD-PBE0": 0.095, "r²SCAN": 0.093, "PBEsol": 0.09, "PBEsol on the mesh": 0.094}, "spin_in_its_sphere_in_HSE06": {"s": 0.006, "p": 0.044, "d": 0.011}, "isotropic_a_MHz": {"PBEsol": -45.0, "PBEsol on the mesh": -61.1}, "axial_b_MHz": {"HSE06": -16.0, "DD-PBE0": -15.5, "r²SCAN": -15.2, "PBEsol on the mesh": -13.7}, "principal_values_in_HSE06_MHz": [-80.7, -33.4, -32.0], "axis_of_b_in_HSE06": "0.79 -0.54 0.29"}, {"nucleus": "²⁹Si", "count": 1, "place_Å": "1.16 0.67 0.96", "from_the_nearest_atom_with_the_most_spin_Å": 2.17, "neighbours": "2 C at 1.81 Å and 2 Si at 2.17 Å", "spin_on_each_atom": {"HSE06": 0.139, "DD-PBE0": 0.133, "r²SCAN": 0.135, "PBEsol": 0.118, "PBEsol on the mesh": 0.116}, "spin_in_its_sphere_in_HSE06": {"s": 0.004, "p": 0.073, "d": 0.009}, "isotropic_a_MHz": {"HSE06": -23.9, "DD-PBE0": -20.5, "r²SCAN": -38.0}, "axial_b_MHz": {"HSE06": -24.3, "DD-PBE0": -23.2, "r²SCAN": -23.1, "PBEsol": -20.6, "PBEsol on the mesh": -19.6}, "principal_values_in_HSE06_MHz": [-72.6, 0.86, -0.11], "axis_of_b_in_HSE06": "-0.50 0.87 0.00"}, {"nucleus": "¹³C", "count": 2, "place_Å": "-2.29 4.03 0.02", "from_the_nearest_atom_with_the_most_spin_Å": 3.22, "neighbours": "4 Si at 1.87 to 1.90 Å", "spin_on_each_atom": {"HSE06": 0.088, "DD-PBE0": 0.088, "r²SCAN": 0.091, "PBEsol": 0.088, "PBEsol on the mesh": 0.064}, "spin_in_its_sphere_in_HSE06": {"s": 0.004, "p": 0.055}, "isotropic_a_MHz": {"PBEsol": 10.8, "PBEsol on the mesh": 22.4}, "core's_part_of_a_in_HSE06_MHz": -11.7, "axial_b_MHz": {"PBEsol": 9.94, "PBEsol on the mesh": 6.33}, "principal_values_in_HSE06_MHz": [36.7, 6.36, 6.16], "axis_of_b_in_HSE06": "-0.52 0.86 -0.02"}, {"nucleus": "²⁹Si", "count": 2, "place_Å": "3.95 0.46 0.66", "from_the_nearest_atom_with_the_most_spin_Å": 3.72, "neighbours": "4 C at 1.85 to 1.90 Å", "spin_on_each_atom": {"HSE06": 0.005, "DD-PBE0": 0.005, "r²SCAN": 0.005, "PBEsol": 0.006, "PBEsol on the mesh": 0.006}, "spin_in_its_sphere_in_HSE06": {"s": 0.001, "p": 0.002, "d": 0.002}, "isotropic_a_MHz": {"HSE06": -5.05, "DD-PBE0": -5.22, "r²SCAN": -5.76, "PBEsol": -5.88, "PBEsol on the mesh": -5.4}, "axial_b_MHz": {"HSE06": -1.01, "DD-PBE0": -1.0, "r²SCAN": -1.01, "PBEsol": -0.98, "PBEsol on the mesh": -1.06}, "principal_values_in_HSE06_MHz": [-7.07, -4.19, -3.89], "axis_of_b_in_HSE06": "0.68 -0.67 0.32"}, {"nucleus": "¹³C", "count": 1, "place_Å": "2.50 1.44 0.01", "from_the_nearest_atom_with_the_most_spin_Å": 3.21, "neighbours": "4 Si at 1.81 to 1.92 Å", "spin_on_each_atom": {"HSE06": 0.021, "DD-PBE0": 0.022, "r²SCAN": 0.022, "PBEsol": 0.023, "PBEsol on the mesh": 0.026}, "spin_in_its_sphere_in_HSE06": {"s": 0.001, "p": 0.012}, "isotropic_a_MHz": {"HSE06": 1.04, "DD-PBE0": 0.73, "r²SCAN": 3.71, "PBEsol": 0.19, "PBEsol on the mesh": 0.62}, "core's_part_of_a_in_HSE06_MHz": -2.56, "axial_b_MHz": {"HSE06": 2.68, "DD-PBE0": 2.7, "r²SCAN": 2.8, "PBEsol": 2.72, "PBEsol on the mesh": 3.05}, "principal_values_in_HSE06_MHz": [6.41, -1.9, -1.38], "axis_of_b_in_HSE06": "-0.50 0.87 0.00"}, {"nucleus": "¹³C", "count": 1, "place_Å": "0.84 0.49 2.74", "from_the_nearest_atom_with_the_most_spin_Å": 3.23, "neighbours": "4 Si at 1.81 to 1.91 Å", "spin_on_each_atom": {"HSE06": 0.019, "DD-PBE0": 0.019, "r²SCAN": 0.019, "PBEsol": 0.02, "PBEsol on the mesh": 0.022}, "spin_in_its_sphere_in_HSE06": {"p": 0.01}, "isotropic_a_MHz": {"HSE06": 0.6, "DD-PBE0": 0.33, "r²SCAN": 2.75, "PBEsol": -0.13, "PBEsol on the mesh": 0.13}, "core's_part_of_a_in_HSE06_MHz": -2.13, "axial_b_MHz": {"HSE06": 2.35, "DD-PBE0": 2.36, "r²SCAN": 2.44, "PBEsol": 2.36, "PBEsol on the mesh": 2.51}, "principal_values_in_HSE06_MHz": [5.29, -2.07, -1.43], "axis_of_b_in_HSE06": "-0.50 0.87 0.00"}, {"nucleus": "²⁹Si", "count": 2, "place_Å": "2.38 -0.44 3.26", "from_the_nearest_atom_with_the_most_spin_Å": 3.75, "neighbours": "4 C at 1.86 to 1.89 Å", "spin_on_each_atom": {"HSE06": 0.004, "DD-PBE0": 0.004, "r²SCAN": 0.004, "PBEsol": 0.005, "PBEsol on the mesh": 0.005}, "spin_in_its_sphere_in_HSE06": {"p": 0.001, "d": 0.002}, "isotropic_a_MHz": {"HSE06": -2.84, "DD-PBE0": -2.88, "r²SCAN": -3.26, "PBEsol": -3.06, "PBEsol on the mesh": -3.76}, "axial_b_MHz": {"HSE06": -0.74, "DD-PBE0": -0.73, "r²SCAN": -0.73, "PBEsol": -0.68, "PBEsol on the mesh": -0.74}, "principal_values_in_HSE06_MHz": [-4.33, -2.25, -1.94], "axis_of_b_in_HSE06": "0.81 -0.55 0.19"}], "agreement_between_methods": {"about": "Each is against HSE06. The overlap is 1 − Σ|s − s′|/Σ(|s| + |s′|) over all atoms, and is 1 where their spins are the same. The counts and the mean are over the shells above that have a principal value of 5 MHz or more in HSE06, and the mean is of the changes' sizes, in the principal value whose axis lies nearest to that of HSE06's largest.", "DD-PBE0": {"overlap_of_the_atoms'_spins": 0.98, "shells_with_the_same_sign_of_a": "7 of 7", "same_strongest_shell": true, "mean_change_in_the_largest_principal_value_percent": 5}, "r²SCAN": {"overlap_of_the_atoms'_spins": 0.98, "shells_with_the_same_sign_of_a": "7 of 7", "same_strongest_shell": true, "mean_change_in_the_largest_principal_value_percent": 23}, "PBEsol": {"overlap_of_the_atoms'_spins": 0.95, "shells_with_the_same_sign_of_a": "6 of 7", "same_strongest_shell": true, "mean_change_in_the_largest_principal_value_percent": 12}}, "host_crystal": {"space_group": "P6_3mc", "primitive_cell_Å": ["3.0779 0.0000 0.0000", "-1.5390 2.6655 0.0000", "0.0000 0.0000 10.0772"], "supercell_matrix": [[0, 4, 0], [2, -1, -1], [-5, -2, 0]], "nearest_image_Å": 12.3}, "run_times": ["a rough start in PBEsol or PBEsol+U, an HSE06 relaxation, and the couplings in HSE06 and then in the three other methods, and in PBEsol on a mesh, in VASP (160 atoms): 3,351 s on 16 vCPUs (AMD EPYC)."]}